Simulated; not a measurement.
{"formula": "Li4SiO4", "space_group": "Cmcm", "property": "refractive index and optical absorption", "method": {"name": "r²SCAN by independent particles, moved to HSE06's gap, without excitons, local fields, phonons or spin–orbit coupling", "program": "dft", "known_error": "In our tests on 54 crystals with direct gaps over 1.2 eV, it missed the refractive index measured below the gap by 3% on average, while Abbe numbers were about a quarter too high, and absorption near the edge was often only half the measured."}, "notes": ["The onsets share the error of HSE06's gap. In our tests on 19 crystals other than halides to which it gave over 6 eV, HSE06 missed the measured gap, mostly an edge of absorption, by 0.65 eV on average, and was usually too narrow.", "The remaining notes are on the crystal's structure and ground state.", "The gap in r²SCAN is typically 20 to 30% too narrow, by our tests."], "values": {"refractive_index_at_long_wavelengths": 1.59, "electronic_permittivity": 2.53, "refractive_index_at_589_nm": 1.6, "refractive_index_at_589_nm_by_polarisation": {"along a": 1.62, "along b": 1.59, "along c": 1.6}, "birefringence_at_long_wavelengths": 0.025, "birefringence_at_589_nm": 0.026, "abbe_number": 74, "onset_of_direct_absorption_at_1_per_μm_eV": 7.68, "onset_above_band_gap_eV": 0.33, "onset_of_direct_absorption_at_10_per_μm_eV": 8.39, "direct_absorption_at_589_nm_per_μm": 0, "efficiency_of_an_ideal_solar_cell_0.5_μm_thick_by_direct_absorption_percent": 0.0}, "measured": ["Measured on Li4SiO4 (orthorhombic): refractive index 1.6 (at 589 nm, single value).", "Measured on Li4SiO4 (P21/m): refractive index 1.6 (single value listed)."], "structure": {"cell": {"a": 7.525, "b": 7.266, "c": 5.87}, "sites": [["Li", "8e", 0.1637, 0, 0], ["Li", "8g", 0.1489, 0.2774, 0.25], ["Si", "4c", 0, 0.6649, 0.25], ["O", "8f", 0, 0.2059, 0.5185], ["O", "8g", 0.1845, 0.5456, 0.25]], "relaxed_in": "r²SCAN", "starting_structure": "a calculated one from the Alexandria database"}, "ground_state": {"method": "r²SCAN", "program": "dft", "energy_above_hull_meV_per_atom": 0, "magnetic_order": "none"}, "notes_on_the_results": {"notes": ["Every transition is moved up by 1.11 eV, which makes the least direct gap 7.35 eV, as in HSE06. That is also its band gap.", "The transition across r²SCAN's least direct gap, at Γ, is forbidden or nearly so: its Kane energy 2|p|²/m is under 0.01 eV. The first transition at that point whose mean Kane energy is 1 eV or more lies 0.23 eV higher.", "Direct absorption that is under 1 per μm, but can still matter in a thick piece, begins at the least direct gap of 7.35 eV.", "Some polarisation reaches 1 per μm at 7.60 eV, and at 8.08 eV all of them do, a spread of 0.48 eV. By axis, it is first reached at 8.08 eV along a, 8.06 eV along b and 7.60 eV along c.", "Up to 14 eV, the mean ε₂, smoothed by 0.1 eV, has peaks of 3.0 at 10.3 eV and 3.2 at 11.1 eV."]}, "run_times": {"this_property": ["HSE06 single point with band energies (18 atoms, 32 k-points, bands at 1 k-point): 6 s on 16 vCPUs (Intel Xeon).", "r²SCAN single point with independent-particle optics (18 atoms, 96 k-points, 48-point k-mesh for the optics, 84 bands, k·p interpolation between the k-points): 45 s on 4 vCPUs (Intel Xeon).", "r²SCAN single point with independent-particle optics (18 atoms, 96 k-points, 1 k-point for the optics, 31 empty bands): 9 s on 4 vCPUs (Intel Xeon).", "Together these used 5.2 vCPU-minutes."]}}